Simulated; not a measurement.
{"formula": "GaAlF6", "space_group": "R-3", "property": "point defect", "of": {"defect": "Ga on Al's site"}, "method": {"name": "HSE06 supercell at one k-point, with the atoms held where r²SCAN left them after a search in PBEsol, and corrected for its size", "program": "VASP 6.6.1, with our DFT code for the band gap and the permittivities, and pydefect 0.10.1 for the correction"}, "notes": ["Charges from +2 to −2 were calculated, in a supercell of 64 atoms whose images lie 9.8 Å apart. There, at one mean-value k-point, away from Γ, VASP relaxed 16 defect structures with PBEsol, and then, with r²SCAN, the best at each charge that the defect held. A relaxation stops, often at its first step in the second functional, once it is predicted to gain under 4 meV more in the first or 8 meV in the second, and that gain is counted. One that runs out of steps may have up to 50 meV left. The size correction (after Kumagai and Oba) uses a static permittivity of 5.2 to 5.7 by axis.", "An electron that might trap itself beside it wasn't sought.", "The remaining notes are on the crystal's structure and ground state.", "The gap of a halide in r²SCAN is typically 25 to 35% too narrow, by our tests."], "caution": "Some of these results are doubtful; see the notes after them.", "values": {"stable_charges": null, "transition_levels": null}, "structure": {"cell": {"a": 4.903, "c": 12.792}, "sites": [["Ga", "3a", 0, 0, 0], ["Al", "3b", 0, 0, 0.5], ["F", "18f", 0.0082, 0.3986, 0.2481]], "relaxed_in": "r²SCAN", "starting_structure": "a calculated one from the Alexandria database"}, "ground_state": {"method": "r²SCAN", "program": "our DFT code", "energy_above_hull_meV_per_atom": 4, "magnetic_order": "none"}, "notes_on_the_results": {"notes": ["VASP then ran HSE06 on three of the defect's structures and on the perfect cell, with the atoms held. Those are the states that were stable in r²SCAN or might become so, and the hybrid hasn't tested any other charge. The valence-band top is the perfect cell's highest level, moved by r²SCAN's step from its k-point to the true top, and the gap of 8.9 eV is HSE06's by our DFT code.", "Its levels in HSE06 aren't settled, since the study in r²SCAN, with self-interaction taken out, traps a hole on it, and the hybrid binds it less than that study does, and by under 0.6 eV if at all, on a structure from that study.", "Counting from the valence-band top, the study from r²SCAN's energies, in the same gap, has (+1/0) at 1.76 eV. That study's energy at a charge of +1 isn't plain r²SCAN's, whose self-interaction tends to spread a carrier. The trapped hole's energy is taken from its orbital, as calculated in the same structure without that carrier. Not all of that study's levels are settled.", "These further numbers aren't settled. By HSE06's own states, at +1, 0 and −1, (+1/0) lies 0.06 eV above the valence-band top."], "on_the_method": {"known_error": "This sort of defect wasn't checked systematically, but donors' levels deeper than 0.1 eV were 0.3 eV from measured ones on average, and anion vacancies' 0.5 eV."}}, "run_times": {"this_property": ["Our DFT code, r²SCAN single point (8 atoms, 100 k-points): 5 s on 4 vCPUs (AMD EPYC).", "Our DFT code, HSE06 single point with band energies (8 atoms, 4×4×4 k-mesh, bands at 1 k-point): 15 s on 16 vCPUs (AMD EPYC).", "Our DFT code, r²SCAN single point with band energies (8 atoms, 6×6×6 k-mesh, bands at 4 k-points): 6 s on 4 vCPUs (AMD EPYC).", "Our DFT code, r²SCAN DFPT Γ-point phonons, permittivity and Born charges with their ground state (8 atoms, 100 k-points, further k-points of its own for the field's response): 11 s on 16 vCPUs (AMD EPYC).", "pydefect, finite-size charge corrections, 21 runs: 2 to 3 s each on 4 vCPUs, summing to 44 s.", "Its runs, timed or not, include those on the perfect crystal, and the semilocal search for the defect's structures."]}}